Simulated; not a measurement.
{"formula": "Bi12FeO20", "space_group": "I222", "property": "band gap and magnetic moments under pressure", "method": {"name": "r²SCAN+U (U = 2.5 eV on Fe), from cells of slightly less and more volume with the shape and atoms relaxed, at 0 K", "program": "dft", "known_error": "In our tests of r²SCAN on nine mostly stiff crystals without moments, the gap's dE/d ln V was on average 1.0 eV from the measured one and its dE/dP 7 meV per GPa, though a soft crystal's error per GPa can be many times that, and those tests say nothing of a magnet's slopes."}, "notes": ["The slopes leave out spin–orbit coupling, which can change them.", "The remaining notes are on the crystal's structure and ground state.", "In our tests on oxides, the gap in r²SCAN with a U missed measured ones by 0.5 eV on average, and was about as often too wide as too narrow.", "r²SCAN+U can choose the wrong magnetic order, or give one to a crystal that really has none.", "With a U, an order of the d orbitals can distort a crystal far more than it really does."], "caution": "The crystal's structure or ground state is in some doubt; see the notes after the results.", "structure": {"cell": {"a": 10.168, "b": 10.181, "c": 10.26}, "sites": [["Bi", "8k", 0.0177, 0.1761, 0.6811], ["Bi", "8k", 0.1752, 0.3183, 0.9825], ["Bi", "8k", 0.1805, 0.4829, 0.322], ["Fe", "2a", 0, 0, 0], ["O", "8k", 0.0112, 0.3688, 0.2558], ["O", "8k", 0.0864, 0.1103, 0.1078], ["O", "8k", 0.136, 0.2518, 0.5123], ["O", "8k", 0.1959, 0.1969, 0.8031], ["O", "8k", 0.2469, 0.4894, 0.8675]], "relaxed_in": "r²SCAN+U (U = 2.5 eV on Fe)", "starting_structure": "a guess, made by putting other elements into another crystal's structure, and relaxing or resizing it with learned potentials"}, "values": {"gap_slope_with_pressure_meV_per_GPa": -33.4, "gap_slope_with_log_volume_eV": 2.02, "least_direct_gap_slope_with_log_volume_eV": 2.36, "log_moment_slope_with_log_volume": 0.03, "hydrostatic_bulk_modulus_GPa": 60.4}, "ground_state": {"method": "r²SCAN+U", "program": "dft", "energy_above_hull_meV_per_atom": 18, "band_gap_eV": 0.82, "band_gap_with_spin_orbit_eV": 0.82, "magnetic_order": "ferromagnetic", "kind_of_order_is_decided_in_this_method": false}, "notes_on_the_results": {"notes": ["With 2% less and more volume (steps of 0.02 in ln V), and the shape and atoms relaxed, in the same magnetic order, the pressure changes by +1.27 and −1.14 GPa, which is a bulk modulus of 60.4 GPa. Each 1% of volume changes a by 0.37%, b by 0.32% and c by 0.31%.", "The r²SCAN+U gap changes by −42 meV when squeezed and by +39 meV when stretched, so dE/d ln V is 2.02 eV and dE/dP is −33.4 meV per GPa.", "The least direct gap changes by −51 meV when squeezed and by +43 meV when stretched, so its dE/d ln V is 2.36 eV and its dE/dP is −39.1 meV per GPa.", "The integral of the spin density's size, which is 0.13 μB per atom, changes by −0.06% when squeezed and by +0.07% when stretched, so d ln m/d ln V is 0.03. The net moment doesn't change.", "The remaining notes are on the crystal's structure and ground state.", "The crystal's relaxation began in space group I23 with 33 atoms in the primitive cell, and didn't keep that symmetry.", "The magnetic order is undecided, since the lowest states are too close to rank with confidence. The spins lie 8.8 Å or more apart and hardly couple, so they would be paramagnetic at all but the lowest temperatures.", "The gap depends on the order: in r²SCAN+U and on the same k-points, another state, with opposed spins and no net moment, has a gap that is 0.06 eV wider.", "The ground state's band edges weren't searched for again with spin–orbit coupling, so its gap with that may be too wide."]}, "run_times": {"this_property": ["r²SCAN+U relaxation in a fixed cell, 6 runs (33 atoms, 72 k-points, spin-polarised): from 59 s (1 step) to 4.5 min (7 steps) on 16 vCPUs (AMD EPYC), summing to 18 min.", "r²SCAN+U single point with band energies, 3 runs (33 atoms, 72 k-points, spin-polarised): from 46 s (bands at 12 k-points) to 56 s (bands at 13 k-points) on 16 vCPUs (AMD EPYC), summing to 2.5 min.", "Together these used 5.4 vCPU-hours."]}}